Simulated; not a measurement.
{"formula": "MgTi2O5", "space_group": "Cmcm", "property": "relaxed structure and ground state", "method": {"name": "PBE+D3", "program": "dft", "in_general": "The crystal is relaxed with density functional theory in a plane-wave PAW code, using PBE+D3, with spin. That is PBE, a GGA functional, with the D3(BJ) correction for dispersion forces. DFT starts from a learned potential's guess (PET-MAD or PET-OMat) where that lies near the starting structure, and from the starting structure too where the guess goes far. A few collinear magnetic orders are tried wherever a moment survives, and the relaxation keeps the starting symmetry unless such an order lowers it. All this is at 0 K, for perfectly ordered crystals, without zero-point energy, spin–orbit coupling or a Hubbard U.", "caveats": ["Real samples have Mg and Ti partly exchanged. This is the fully ordered structure."]}, "structure": {"cell": {"a": 3.731, "b": 9.75, "c": 10.034}, "sites": [["Mg", "4c", 0, 0.1964, 0.25], ["Ti", "8f", 0, 0.1323, 0.5673], ["O", "4c", 0, 0.7832, 0.25], ["O", "8f", 0, 0.0466, 0.1135], ["O", "8f", 0, 0.3145, 0.0621]], "relaxed_in": "PBE+D3", "starting_structure": "a calculated one from the Materials Project", "before_relaxation": {"space_group": "Cmcm", "cell": {"a": 3.741, "b": 9.735, "c": 10.001}, "sites": [["Mg", "4c", 0, 0.1964, 0.25], ["Ti", "8f", 0, 0.1333, 0.5667], ["O", "4c", 0, 0.7832, 0.25], ["O", "8f", 0, 0.0469, 0.1132], ["O", "8f", 0, 0.3134, 0.0621]]}}, "values": {"volume_Å3_per_atom": 11.41, "density_g_per_cm3": 3.64, "formation_energy_eV_per_atom": -3.025, "band_gap_eV": 2.86, "least_direct_gap_eV": 2.89, "magnetic_order": "none"}, "notes_on_the_results": {"notes": ["Relaxed MgTi₂O₅: space group Cmcm, 16 atoms in the primitive cell, 11.41 Å³ per atom, 3.64 g/cm³", "Neighbours: Mg has 6 O (2 at 2.00, 2 at 2.05 and 2 at 2.21 Å). Ti has 6 O at 1.80 to 2.20 Å [TiO₆ octahedron, uneven bonds, angles 77 to 105°]. O1 has 2 Ti at 2.01 Å and 2 Mg at 2.05 Å. O2 has 2 Ti at 1.80 and 2.00 Å and 1 Mg at 2.00 Å. O3 has 3 Ti (2 at 1.94 and 1 at 2.20 Å, the nearest two 149° apart) and 1 Mg at 2.21 Å. The shortest Ti–Ti distance is 2.91 Å, Mg–Ti 3.10 Å and Mg–Mg 3.73 Å.", "Formation energy: −3.025 eV per atom, from hcp Mg (space group P6_3/mmc), ω-Ti (space group P6/mmm; PBE+D3 puts this form 15 meV per atom lower than hcp Ti) and O₂ molecules.", "Magnetism: no moments survive from a start with parallel spins.", "Band gap (PBE+D3): 2.86 eV, indirect, from Γ to the zone-boundary point k = (0, 1, 0). The least direct gap is 2.89 eV, at Γ. Here k is in the reciprocal axes of the conventional cell."]}, "run_times": {"this_calculation": ["PBE+D3 single point, 2 runs (16 atoms): 14 s (240 k-points) and 29 s (48 k-points, spin-polarised) on 4 vCPUs (Intel Xeon).", "PBE+D3 relaxation (16 atoms, 48 k-points, 6 steps): 46 s on 4 vCPUs (Intel Xeon).", "PBE+D3 single point with band energies, 2 runs (16 atoms, 48 k-points): 12 s (bands at 8 k-points) and 21 s (bands at 84 k-points) on 4 vCPUs (Intel Xeon).", "s-dftd3, D3 dispersion energies at several volumes (16 atoms): 1 s on 4 vCPUs (AMD EPYC).", "Together these used 8.2 vCPU-minutes."]}}